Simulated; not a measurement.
{"formula": "PbVO2(SeO3)F", "space_group": "Pbca", "property": "the band gap in LAK, TASK, mTASK or HLE17, semilocal stand-ins for a hybrid", "method": {"name": "a meta-GGA made for gaps, starting from the crystal as relaxed in r²SCAN", "program": "VASP 6.6.1", "settings": {"functional": "LAK"}, "run_in": "LAK", "in_general": "Each meta-GGA is self-consistent on the ground state's structure and magnetic order, without spin–orbit coupling. Against measured gaps, our mean signed errors for s–p semiconductors and for insulators over 4.5 eV were: TASK +0.1 and −0.5 eV, mTASK +0.4 and +0.5, LAK −0.2 and −2.4, HLE17 −0.3 and −1.7, and r²SCAN −0.6 and −2.5. All were low for oxides with empty d shells, and TASK averaged −0.7 in oxides and fluorides. VASP gives the levels, and our own scripts find the band edges. Any check in GPAW calls Libxc through a wrapper of our own for LAK and HLE17, and makes some of its PAW files afresh."}, "values": {"band_gap_in_LAK_in_eV": 3.1, "excess_of_the_least_direct_gap_over_the_band_gap_in_LAK_in_eV": 0}, "structure": {"cell": {"a": 8.159, "b": 12.974, "c": 9.848}, "sites": [["Pb", "8c", 0.1463, 0.1744, 0.2387], ["V", "8c", 0.0821, 0.5969, 0.9492], ["Se", "8c", 0.1733, 0.5884, 0.5517], ["O", "8c", 0.0463, 0.016, 0.3732], ["O", "8c", 0.1323, 0.6074, 0.3873], ["O", "8c", 0.139, 0.1515, 0.5669], ["O", "8c", 0.1766, 0.6676, 0.8386], ["O", "8c", 0.2313, 0.0409, 0.055], ["F", "8c", 0.0974, 0.7011, 0.0999]], "relaxed_in": "r²SCAN", "starting_structure": "a measured one from the Crystallography Open Database"}, "notes_on_the_results": {"notes": ["Band gap in LAK, by VASP, on the structure that r²SCAN gave: 3.10 eV, direct, at Γ.", "Band gap in r²SCAN itself, by our DFT code in the ground state: 3.01 eV, direct, at Γ."]}, "run_times": {"this_calculation": ["VASP, LAK ground state and band-edge search (72 atoms, 12 k-points): 3.8 h on 16 vCPUs (AMD EPYC)."]}}